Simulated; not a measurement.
{"formula": "Rh2Pt2Zn", "space_group": "C2/m", "property": "plasma frequency and Fermi velocity", "method": {"name": "r²SCAN", "program": "The DFT code and BoltzTraP2 26.3.1", "known_error": "In our tests on 28 metals, its plasma frequencies missed the measured ones by 13% in the median and were mostly too high, most of all in the magnets Fe and FeSn, at 1.7 and 2.6 times the measured."}, "notes": ["BoltzTraP2 interpolated the bands from 779 irreducible k-points. The sums over the Fermi surface are at 300 K, without spin–orbit coupling. The plasma frequency is Drude's, unscreened. All electrons are taken to have one mean free path λ, which isn't calculated. Correlations that make electrons heavier are left out."], "values": {"plasma_frequency_eV": 3.57, "rms_fermi_velocity_1e5_m_per_s": 2.88, "resistivity_times_mean_free_path_1e-16_ohm_m2": 11.7, "lowest_plasma_frequency_eV": 3.11, "highest_plasma_frequency_eV": 4.13, "resistivity_times_mean_free_path_along_best_axis_1e-16_ohm_m2": 8.89, "resistivity_times_mean_free_path_along_worst_axis_1e-16_ohm_m2": 14.8}, "structure": {"cell": {"a": 8.617, "b": 3.858, "c": 6.071, "beta": 135}, "sites": [["Rh", "4i", 0.1936, 0, 0.8003], ["Pt", "4i", 0.3987, 0, 0.6026], ["Zn", "2a", 0, 0, 0]], "relaxed_in": "r²SCAN", "starting_structure": "a calculated one from the Alexandria database"}, "ground_state": {"method": "r²SCAN", "program": "dft", "energy_above_hull_meV_per_atom": 44, "magnetic_order": "none"}, "notes_on_the_results": {"notes": ["The plasma frequency is 4.13 eV along b, 3.39 at 20° from a and 3.11 at 20° from the normal to the ab plane, with a root mean square of 3.57. On their own k-mesh, these sums have 0.84 states per eV and atom at the Fermi level.", "The resistivity times λ is 8.89 × 10⁻¹⁶ Ω m² along b, 13.1 at 20° from [101] and 14.8 at 20° from c, with a harmonic mean of 11.7."]}, "run_times": {"this_property": ["r²SCAN single point with band energies, 2 runs (5 atoms, 640 k-points): 15 s (bands at 296 k-points) and 18 s (bands at 320 k-points) on 4 vCPUs (AMD EPYC).", "r²SCAN single point with band energies (5 atoms, 640 k-points, bands at 779 k-points): 9 s on 16 vCPUs (Intel Xeon).", "BoltzTraP2, band interpolation and Boltzmann transport, 2 runs (5 atoms, 5 bands): 5 s (296 irreducible k-points) and 7 s (779 irreducible k-points) on 4 vCPUs (AMD EPYC).", "Together these used 5.4 vCPU-minutes."]}}